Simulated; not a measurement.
{"formula": "TlOsH2Br8", "space_group": "C2/m", "property": "orbital make-up of the electronic states", "method": {"name": "r²SCAN+rVV10, with Löwdin's projections of the states", "program": "our DFT code", "known_error": "In our tests on 61 crystals, our DFT code and VASP agreed within 0.05 eV on a centre and 1 point on a share nine times in ten, but another choice of orbitals often changes a share by 10 to 60% of itself, and typically moves a centre by 0.1 eV, or by 0.3 for an early metal's d and 0.7 for a metal's p."}, "notes": ["Our DFT code projects the states on free atoms' orbitals, made orthogonal by Löwdin's method, and our own script averages over energy, so counts and shares are approximate.", "A shell's centre is the mean energy of the middle 80% of its filled states, over all its element's atoms, and its marks are the means around their 10% and 90% points. Its count includes its share of the bonds, so a formally empty shell has one too.", "Energies are from the valence-band top, and states are counted down to −12 eV, or −17 for Tl 6s, Tl 6p and Br 4p. A shell may have gaps between its marks, so its centre is a mean and needn't be a level. Weight in a distant band can pull a mark far out, and the centre too.", "The shares of the highest filled and the lowest empty state are means over any states that are degenerate with them. Those within 0.3 eV can differ, since a flatter band nearby can outweigh that state.", "The rest of the states lies in shells that aren't named, such as most elements' outer s, or in no orbital, as between the atoms. Most metals' empty p shells aren't projected on, so their neighbours' counts and shares take in part of that weight.", "These states are calculated without spin–orbit coupling, which would split Br 4p, Os 5d and Tl 6p.", "The remaining notes are on the crystal's structure and ground state.", "Without a U, the gap in r²SCAN+rVV10 of a compound with moments on an open d shell can be several times too narrow.", "The magnetic orders were compared without spin–orbit coupling, which is strong on Os, and can change which is lowest.", "r²SCAN+rVV10 can choose the wrong magnetic order, or give one to a crystal that really has none."], "values": {"filled_shells": {"Tl 6s": {"electrons_per_atom": 1.9, "centre_eV": -3.72, "lower_mark_eV": -5.3, "upper_mark_eV": -0.5}, "Tl 6p": {"electrons_per_atom": 0.8, "centre_eV": null, "lower_mark_eV": null, "upper_mark_eV": -1.1}, "Os 5d": {"electrons_per_atom": 6.1, "centre_eV": -3.61, "lower_mark_eV": -4.8, "upper_mark_eV": -0.7}, "H 1s": {"electrons_per_atom": 0.6, "centre_eV": -5.55, "lower_mark_eV": -5.7, "upper_mark_eV": -4.7}, "Br 4p": {"electrons_per_atom": 5.2, "centre_eV": -2.25, "lower_mark_eV": -5.0, "upper_mark_eV": -0.7}}, "shares_within_0.3_eV_of_the_valence_band_top_percent": {"Br 4p": 72, "Tl 6s": 14, "Os 5d": 13, "the rest": 1}, "shares_within_0.3_eV_of_the_conduction_band_bottom_percent": {"Os 5d": 59, "Br 4p": 37, "Tl 6s": 2, "Tl 6p": 1, "the rest": 1}, "shares_of_the_highest_filled_state_percent": {"Br 4p": 65, "Tl 6s": 17, "Os 5d": 17, "the rest": 1}, "shares_of_the_lowest_empty_state_percent": {"Os 5d": 59, "Br 4p": 33, "Tl 6s": 5, "Tl 6p": 1, "the rest": 2}}, "structure": {"cell": {"a": 10.64, "b": 7.278, "c": 8.748, "beta": 99.06}, "sites": [["Tl", "2a", 0, 0, 0], ["Os", "2c", 0, 0, 0.5], ["H", "4i", 0.2818, 0, 0.7828], ["Br", "4i", 0.2323, 0, 0.5133], ["Br", "4i", 0.3151, 0, 0.9509], ["Br", "8j", 0.0188, 0.2422, 0.6999]], "relaxed_in": "r²SCAN+rVV10", "starting_structure": "a calculated one from the Alexandria database"}, "ground_state": {"method": "r²SCAN+rVV10", "program": "our DFT code", "energy_above_hull_meV_per_atom": 19, "magnetic_order": "antiferromagnetic"}, "notes_on_the_results": {"notes": ["Part of Tl 6p lies far down, among the s bands, which pull its lower mark down to −15.0 eV, and can pull its centre too, which comes out at −4.82 eV, so neither is given as a value.", "The remaining notes are on the crystal's structure and ground state.", "The crystal's relaxation began in space group P-1 with 12 atoms in the primitive cell, and ended within 0.03 Å of the higher symmetry of space group C2/m."]}, "run_times": {"this_property": ["Our DFT code, r²SCAN+rVV10 single point with density of states (24 atoms, 60 k-points, 378-point k-mesh for the density of states, spin-polarised): 2.9 min on 16 vCPUs (AMD EPYC)."]}}